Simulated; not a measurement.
{"formula": "Cs3RbTl2H6", "space_group": "P-3m1", "property": "electric field gradients and quadrupole couplings", "method": {"name": "r²SCAN+rVV10", "program": "dft", "known_error": "In our tests on 74 crystals, 83 quadrupole couplings of various elements lay typically 10% from the measured ones, and within 25% four times in five, though small ones can be far off."}, "notes": ["The gradients are for atoms at rest. Vzz is the tensor's principal value of largest size. A coupling is the size of eQVzz/h, for the isotope's tabulated quadrupole moment Q (Stone, IAEA, INDC(NDS)-0833, 2021). A site's number counts its element's sites in the structure's order.", "Spin–orbit coupling is left out, which can move the gradients at and beside Tl. In our tests it moved some heavy elements' by next to nothing, and Bi's in Bi₂Se₃ by over half.", "We haven't compared a gradient at Tl with measurement, so the known error doesn't cover it.", "Our tests had no ²H.", "The remaining notes are on the crystal's structure and ground state.", "The gap in r²SCAN+rVV10 is typically 20 to 30% too narrow, by our tests."], "values": {"sites": {"Cs1": {"Vzz_1e21_V_per_m2": 0.56, "asymmetry": 0.0, "isotope": "133Cs", "quadrupole_coupling_size_MHz": 0.047, "highest_NQR_line_MHz": 0.01}, "Cs2": {"Vzz_1e21_V_per_m2": -2.64, "asymmetry": 0.0, "isotope": "133Cs", "quadrupole_coupling_size_MHz": 0.219, "highest_NQR_line_MHz": 0.047}, "Rb": {"Vzz_1e21_V_per_m2": -1.28, "asymmetry": 0.0, "Vzz_axis": "along c", "isotope": "87Rb", "quadrupole_coupling_size_MHz": 4.14, "highest_NQR_line_MHz": 2.07}, "Tl": {"Vzz_1e21_V_per_m2": -29.1, "asymmetry": 0.0}, "H": {"Vzz_1e21_V_per_m2": 0.39, "asymmetry": 0.07, "isotope": "2H", "quadrupole_coupling_size_MHz": 0.027, "highest_NQR_line_MHz": 0.021}}}, "structure": {"cell": {"a": 6.546, "c": 8.206}, "sites": [["Cs", "1a", 0, 0, 0], ["Cs", "2d", "1/3", "2/3", 0.3324], ["Rb", "1b", 0, 0, 0.5], ["Tl", "2d", "1/3", "2/3", 0.8486], ["H", "6i", 0.1915, 0.8085, 0.7011]], "relaxed_in": "r²SCAN+rVV10", "starting_structure": "a calculated one from the Alexandria database"}, "ground_state": {"method": "r²SCAN+rVV10", "program": "dft", "energy_above_hull_meV_per_atom": 0, "magnetic_order": "none"}, "run_times": {"this_property": ["r²SCAN+rVV10 single point with electric field gradients (12 atoms, 144 k-points): 24 s on 4 vCPUs (Intel Xeon)."]}}